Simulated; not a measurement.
{"formula": "Sc4Co3Rh", "space_group": "Pmmm", "property": "relaxed structure and formation energy", "method": {"name": "r²SCAN", "program": "dft", "known_error": "On magnetic metals in our tests, it missed measured formation enthalpies by 0.08 eV per atom and volumes by 2% on average. Its competing phases and elements may have used any of our builds. Put on one zero, their energies agreed within 0.13 meV per atom in nine of ten, but about one magnetic run in fifty ended in another state."}, "notes": ["A learned potential took the relaxation's first steps, and DFT finished it. No distortion of lower symmetry was looked for, except any that an order of spins or orbitals brings, so the crystal may be unstable against one.", "The hull is built from a list of measured and predicted phases of these elements, in the same method. Most of those were relaxed by a learned potential and then loosely by DFT, which in a few left the potential's cell as it was.", "In our tests the cohesive energies of 22 transition metals missed by 0.4 eV per atom on average, and a compound carries its elements' errors in proportion.", "The states at the Fermi level are averaged over about 0.1 eV.", "A label such as Sc1 counts that element's sites, in the structure's order.", "The formation energy is relative to hcp Sc (ferromagnetic in r²SCAN, unlike the real metal; the moments lower that metal by about 40 meV per Sc atom), ferromagnetic fcc Co (lower in r²SCAN than its usual form) and fcc Rh.", "Our list of phases has no other structure of this formula, so none was compared.", "r²SCAN puts the magnetic metals Cr, Fe and Co too low in energy beside many of their compounds, so one that has been made can seem unstable, most of all where that element is among its competing phases. In our tests, the formation energies of CoSb, Co₂P, Zr₂Co, HfCo₂, FeGe, FeSi and Cr₃Si lay about 0.1 to 0.2 eV per atom above measured ones, but those of Pt's alloys with Cr or Fe (CrPt₃, FePt, FePt₃ and Fe₃Pt) lay about as far below.", "r²SCAN can give a metal moments that are too large, or that the real one lacks, and can choose the wrong order."], "caution": "Some of these results are doubtful; see the notes after them.", "values": {"formation_energy_eV_per_atom": -0.488, "energy_above_hull_meV_per_atom": 4, "cohesive_energy_eV_per_atom": 4.95, "band_gap_eV": 0.0, "states_at_fermi_level_per_eV_per_atom": 0.27, "unenhanced_sommerfeld_coefficient_mJ_per_K2_per_mol_of_atoms": 0.63, "density_g_per_cm3": 6.04, "volume_Å3_per_atom": 15.79, "magnetic_order": "antiferromagnetic", "kind_of_order_is_decided_in_this_method": true, "net_moment_μB_per_formula_unit": 0.0, "dimensions_of_bonding": 3, "is_polar": false, "nearest_neighbours_Å": {"Sc–Co": 2.71, "Sc–Rh": 2.74}, "neighbours": {"Sc1": "8 Co (4 at 2.73 and 4 at 2.74 Å) and 6 Sc (4 at 3.13 and 2 at 3.17 Å)", "Sc2": "4 Rh at 2.74 Å, 4 Co at 2.75 Å and 6 Sc (2 at 3.17 and 4 at 3.18 Å)", "Sc3": "6 Co (2 at 2.71 and 4 at 2.74 Å), 2 Rh at 2.77 Å and 6 Sc (2 at 3.13, 2 at 3.17 and 2 at 3.18 Å)", "Co1": "8 Sc (4 at 2.71 and 4 at 2.74 Å) and 6 Co (4 at 3.15 and 2 at 3.17 Å)", "Co2": "8 Sc (2 at 2.73, 4 at 2.74 and 2 at 2.75 Å), 4 Co (2 at 3.15 and 2 at 3.17 Å) and 2 Rh at 3.16 Å", "Rh": "8 Sc (4 at 2.74 and 4 at 2.77 Å), 4 Co at 3.16 Å and 2 Rh at 3.17 Å"}, "lowest_mixture_of_other_formulas": [{"formula": "ScCo", "space_group": "Pm-3m", "share_of_atoms": 0.5, "formation_energy_eV_per_atom": -0.295, "structure_is_from": "the Materials Project"}, {"formula": "Sc2CoRh", "space_group": "P4/mmm", "share_of_atoms": 0.5, "formation_energy_eV_per_atom": -0.689, "structure_is_from": "Alexandria"}], "energy_above_that_mixture_meV_per_atom": 4}, "structure": {"cell": {"a": 3.172, "b": 4.458, "c": 8.931}, "sites": [["Sc", "1a", 0, 0, 0], ["Sc", "1c", 0, 0, 0.5], ["Sc", "2r", 0, 0.5, 0.2455], ["Co", "1f", 0.5, 0.5, 0], ["Co", "2s", 0.5, 0, 0.2489], ["Rh", "1h", 0.5, 0.5, 0.5]], "relaxed_in": "r²SCAN", "before_relaxation": {"source": "a calculated one from the Alexandria database", "space_group": "Pmmm", "cell": {"a": 3.158, "b": 4.457, "c": 8.884}, "sites": [["Sc", "1a", 0, 0, 0], ["Sc", "1c", 0, 0, 0.5], ["Sc", "2r", 0, 0.5, 0.2424], ["Co", "1f", 0.5, 0.5, 0], ["Co", "2s", 0.5, 0, 0.2486], ["Rh", "1h", 0.5, 0.5, 0.5]]}}, "notes_on_the_results": {"notes": ["The relaxed crystal is itself among the listed phases, one from Alexandria.", "In its magnetic order, a distortion strains the crystal by up to 0.9% and shifts atoms by up to 0.02 Å, which is averaged out in the structure that is given.", "Its electrons could fill whole bands, but these overlap the next by at least 0.78 eV."]}, "run_times": {"relaxation_and_ground_state": ["The learned potential PET-OMat, first guess at the structure, which DFT may not use (8 atoms): 8 s on 4 vCPUs (AMD EPYC).", "r²SCAN single point, 2 runs (8 atoms, spin-polarised): 23 s (72 k-points) and 42 s (252 k-points, light settings) on 4 vCPUs (AMD EPYC).", "r²SCAN relaxation, 5 runs (spin-polarised): from 15 s (8 atoms, 288 k-points, 6 steps) to 65 s (16 atoms, 352 k-points, 4 steps) on 16 vCPUs (AMD EPYC), summing to 3.1 min.", "r²SCAN single point, 8 runs (8 atoms, light settings): from 10 s (252 k-points) to 28 s (252 k-points, spin-polarised) on 4 vCPUs (AMD EPYC), summing to 2.5 min.", "r²SCAN single point, 18 runs (spin-polarised): from 10 s (16 atoms, 126 k-points, light settings) to 45 s (16 atoms, 352 k-points) on 16 vCPUs (AMD EPYC), summing to 5.3 min.", "r²SCAN single point with band energies (16 atoms, 352 k-points, bands at 262 k-points, spin-polarised): 79 s on 16 vCPUs (AMD EPYC).", "Together these used 2.9 vCPU-hours."]}}